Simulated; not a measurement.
{"formula": "Ba4RhAuZn2", "space_group": "P-6m2", "property": "relaxed structure and formation energy", "method": {"name": "r²SCAN+rVV10", "program": "dft", "known_error": "On layered crystals in our tests, it missed measured formation enthalpies by 0.08 eV per atom and volumes by 1.9% on average. Its competing phases and elements may have used one too. Put on one zero, their energies agreed within 0.13 meV per atom in nine of ten, but about one magnetic run in fifty ended in another state."}, "notes": ["A learned potential took the relaxation's first steps, and DFT finished it. No distortion of lower symmetry was looked for, except any that an order of spins or orbitals brings, so the crystal may be unstable against one.", "The values with spin–orbit coupling rest on a further run, with no atom moved. All the others leave it out.", "The hull is built from a list of measured and predicted phases of these elements, in the same method. Most of those were relaxed by a learned potential and then loosely by DFT, which in a few left the potential's cell as it was.", "In our tests the cohesive energies of 22 transition metals missed by 0.4 eV per atom on average, and a compound carries its elements' errors in proportion.", "The states at the Fermi level are averaged over about 0.1 eV.", "A label such as Ba1 counts that element's sites, in the structure's order.", "The formation energy is relative to bcc Ba, fcc Rh, fcc Au and hcp Zn.", "Our list of phases has no other structure of this formula, so none was compared."], "structure": {"cell": {"a": 4.529, "c": 16.898}, "sites": [["Ba", "2g", 0, 0, 0.3726], ["Ba", "2h", "1/3", "2/3", 0.1212], ["Rh", "1e", "2/3", "1/3", 0], ["Au", "1f", "2/3", "1/3", 0.5], ["Zn", "1a", 0, 0, 0], ["Zn", "1d", "1/3", "2/3", 0.5]], "relaxed_in": "r²SCAN+rVV10", "before_relaxation": {"source": "a calculated one from the Open Quantum Materials Database", "space_group": "P-6m2", "cell": {"a": 4.598, "c": 16.818}, "sites": [["Ba", "2g", 0, 0, 0.3702], ["Ba", "2h", "1/3", "2/3", 0.1225], ["Rh", "1e", "2/3", "1/3", 0], ["Au", "1f", "2/3", "1/3", 0.5], ["Zn", "1a", 0, 0, 0], ["Zn", "1d", "1/3", "2/3", 0.5]]}}, "values": {"formation_energy_eV_per_atom": -0.382, "energy_above_hull_meV_per_atom": 18, "cohesive_energy_eV_per_atom": 3.12, "band_gap_eV": 0.0, "states_at_fermi_level_per_eV_per_atom": 0.56, "unenhanced_sommerfeld_coefficient_mJ_per_K2_per_mol_of_atoms": 1.33, "density_g_per_cm3": 5.42, "volume_Å3_per_atom": 37.52, "magnetic_order": "none", "formation_energy_with_spin_orbit_eV_per_atom": -0.387, "band_gap_with_spin_orbit_eV": 0.0, "states_at_fermi_level_with_spin_orbit_per_eV_per_atom": 0.58, "dimensions_of_bonding": 2, "is_polar": false, "nearest_neighbours_Å": {"Au–Zn": 2.61, "Rh–Zn": 2.61, "Ba–Rh": 3.32, "Ba–Zn": 3.32}, "neighbours": {"Ba1": "3 Zn at 3.39 Å and 3 Au at 3.39 Å", "Ba2": "3 Rh at 3.32 Å and 3 Zn at 3.32 Å", "Rh": "3 Zn at 2.61 Å and 6 Ba at 3.32 Å", "Au": "3 Zn at 2.61 Å and 6 Ba at 3.39 Å", "Zn1": "3 Rh at 2.61 Å and 6 Ba at 3.32 Å", "Zn2": "3 Au at 2.61 Å and 6 Ba at 3.39 Å"}, "lowest_mixture_of_other_formulas": [{"formula": "Ba2RhZn", "space_group": "P6_3/mmc", "share_of_atoms": 0.35, "formation_energy_eV_per_atom": -0.321, "structure_is_from": "OQMD"}, {"formula": "Ba3Au2", "space_group": "R-3", "share_of_atoms": 0.312, "formation_energy_eV_per_atom": -0.629, "structure_is_from": "the Materials Project"}, {"formula": "BaRhZn3", "space_group": "Imma", "share_of_atoms": 0.188, "formation_energy_eV_per_atom": -0.372, "structure_is_from": "OQMD"}, {"formula": "Ba2Zn", "space_group": "I4/mmm", "share_of_atoms": 0.15, "formation_energy_eV_per_atom": -0.144, "structure_is_from": "the Materials Project"}], "energy_above_that_mixture_meV_per_atom": 18}, "notes_on_the_results": {"notes": ["The strongest bonds, judged by their lengths, form layers, and the shortest contact between those is Ba–Ba at 4.99 Å.", "No lower state came from starting with parallel spins. The relaxation ended with a net 0.20 μB in its cell of 8 atoms, which counts as only a trace, so the final run had no spin."]}, "run_times": {"relaxation_and_ground_state": ["The learned potential PET-MAD, first guess at the structure, which DFT may not use (8 atoms): 10 s on 4 vCPUs (Intel Xeon).", "r²SCAN+rVV10 single point, 4 runs (8 atoms): from 15 s (192 k-points, light settings) to 71 s (50 k-points, spin-polarised) on 4 vCPUs (AMD EPYC), summing to 3.4 min.", "r²SCAN+rVV10 relaxation, 3 runs (8 atoms, 5 steps): from 18 s (363 k-points) to 43 s (192 k-points, spin-polarised) on 16 vCPUs (AMD EPYC), summing to 1.7 min.", "r²SCAN+rVV10 single point with band energies (8 atoms, 243 k-points, bands at 90 k-points): 18 s on 16 vCPUs (AMD EPYC).", "r²SCAN+rVV10 single point with density of states (8 atoms, 98 k-points, 784-point k-mesh for the density of states): 10 s on 16 vCPUs (AMD EPYC).", "r²SCAN+rVV10+SOC single point with density of states (8 atoms, 98 k-points, 784-point k-mesh for the density of states): 44 s on 16 vCPUs (AMD EPYC).", "Together these used 61 vCPU-minutes."]}}